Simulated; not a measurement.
{"formula": "Pr5Si3", "space_group": "I4/mcm", "property": "magnetic ground state among collinear orders", "method": {"name": "r²SCAN", "program": "our DFT code", "known_error": "On metals with no moment on V to Ni or in an f shell in our tests, it told rightly whether a magnet has a net moment or is an antiferromagnet in 4 of 7, gave moments to 7 of 18 that have no magnetic order, and made weak magnets' moments several times too large. Its competing phases and elements may have used one too. Put on one zero, their energies agreed within 0.13 meV per atom in nine of ten, but about one magnetic run in fifty ended in another state."}, "notes": ["The moments are spins alone, and a site's is that within a sphere whose radius is about 0.4 of its atom's shortest bond.", "A label such as Pr1 counts that element's sites, in the structure's order.", "The polarisation is averaged over about 0.1 eV.", "Pr is calculated as trivalent, with its 4f electrons held in the core, so their moment and levels are left out. Its PAW file is pslibrary's, regenerated with an added f projector that was set by agreement with VASP.", "r²SCAN can give a metal moments that are too large, or that the real one lacks, and can choose the wrong order."], "caution": "Some of these results are doubtful; see the notes after them.", "values": {"magnetic_order_without_4f_moments": "ferromagnetic", "kind_of_order_is_decided_in_this_method": true, "net_moment_without_4f_moments_μB_per_formula_unit": 0.95, "magnetisation_without_4f_moments_T": 0.05, "site_moments_without_4f_moments_μB": {"Pr1": 0.36, "Pr2": 0.05, "Si1": -0.05}, "spin_polarisation_at_fermi_level_percent_without_4f_moments": 39, "list_of_orders": [{"order": "parallel spins", "energy_meV_per_magnetic_atom": 0}, {"order": "spins opposed in none of the Pr1–Pr1 pairs at 5.59 Å and half at 7.02 Å", "energy_meV_per_magnetic_atom": 14.7}, {"order": "spins opposed in none of the Pr1–Pr1 pairs at 5.59 Å and all at 7.02 Å", "energy_meV_per_magnetic_atom": 28}, {"order": "spins opposed in half of the Pr1–Pr1 pairs at 5.59 Å and half at 7.02 Å", "energy_meV_per_magnetic_atom": 58}]}, "structure": {"cell": {"a": 7.902, "c": 14.034}, "sites": [["Pr", "4c", 0, 0, 0], ["Pr", "16l", 0.1779, 0.6779, 0.146], ["Si", "4a", 0, 0, 0.25], ["Si", "8h", 0.3871, 0.8871, 0]], "relaxed_in": "r²SCAN", "starting_structure": "a calculated one from the Materials Project"}, "measured": ["The measured magnetic order is ferromagnetic, down to 3 K, by magnetisation and heat capacity, on a single crystal (Legl et al., Physica B: Condensed Matter, 2009). The calculation holds the 4f electrons of Pr in the core, and so leaves out their moments.", "A real order can be non-collinear, or repeat over a longer distance than any of the few arrangements that are calculated."], "ground_state": {"method": "r²SCAN", "program": "our DFT code", "energy_above_hull_meV_per_atom": 0}, "notes_on_the_results": {"notes": ["By their coarse meshes of k-points, the list's energies can be several meV off.", "Its only moments lie outside the 4f shells of Pr. The real crystal's order would be set by the 4f moments, which are left out.", "Learned potentials relaxed some other structures of this formula and put them higher, and DFT didn't calculate them, so one may still be lower.", "This is the lowest state found from nine collinear starts. The list's distances and energies, per magnetic atom, are from rougher runs with fewer k-points, on the structure relaxed from parallel spins. With the two compared states relaxed and with the full k-points, the best other state of short period lies 29 meV per magnetic atom higher. An order that turns over less often, as with two layers up and two down, lies closer to parallel spins, at +14.7 meV per magnetic atom with the full k-points, but isn't counted as the best other state. The list leaves out further states, from +64 up. The atoms that count as magnetic here are 1/5 of the Pr."]}}